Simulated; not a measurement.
{"formula": "PtAs2", "space_group": "Pa-3", "property": "relaxed structure and ground state", "method": {"name": "r²SCAN-L", "program": "VASP 6.6.1", "in_general": "The crystal is relaxed with density functional theory in VASP, a plane-wave PAW code, using r²SCAN-L, a meta-GGA functional that takes the density's Laplacian in place of the orbitals' kinetic energy, with spin. DFT starts from a learned potential's guess (PET-MAD or PET-OMat) where that lies near the starting structure, and from the starting structure too where the guess goes far. A few collinear magnetic orders are tried wherever a moment survives, and the relaxation keeps the starting symmetry unless such an order lowers it. All this is at 0 K, for perfectly ordered crystals, without zero-point energy, spin–orbit coupling, a Hubbard U or long-range dispersion forces. VASP gives the energies, forces and stresses, and our own optimiser moves the atoms and the cell, with the stress corrected for the finite cutoff. With moments it converges badly in VASP at these settings. In our tests on 16 small magnets a tenth of its runs failed, and only four crystals had a result after four or more hours on 16 CPUs. Four elements that it doesn't take here converged in it to energies that seem too low by over 0.1 eV per atom, and a compound could do the same.", "caveats": ["In our tests this functional took one or more elements, which it isn't run on, to energies that seem too low by over 0.1 eV per atom. A compound could do the same."]}, "values": {"volume_Å3_per_atom": 18.53, "density_g_per_cm3": 10.3, "formation_energy_eV_per_atom": -0.506, "band_gap_eV": 0.12, "least_direct_gap_eV": 0.82, "magnetic_order": "none"}, "structure": {"cell": {"a": 6.059}, "sites": [["Pt", "4a", 0, 0, 0], ["As", "8c", 0.3842, 0.3842, 0.3842]], "relaxed_in": "r²SCAN-L", "starting_structure": "a measured one from the Crystallography Open Database", "before_relaxation": {"space_group": "Pa-3", "cell": {"a": 5.967}, "sites": [["Pt", "4a", 0, 0, 0], ["As", "8c", 0.383, 0.383, 0.383]]}}, "measured": ["Measured at an unlisted temperature: a = 5.967 Å (Stassen and Heyding, Canadian Journal of Chemistry, 1968; COD 9012408). The relaxed volume is 4.7% larger. In the measured cell, the relaxed fractional coordinates put every atom within 0.02 Å of its measured place."], "notes_on_the_results": {"notes": ["Relaxed PtAs₂: space group Pa-3, 12 atoms in the primitive cell, 18.53 Å³ per atom, 10.30 g/cm³", "Neighbours: Pt has 6 As at 2.53 Å [PtAs₆ octahedron, angles 86 to 94°]. As has 1 As at 2.43 Å and 3 Pt at 2.53 Å.", "Formation energy: −0.506 eV per atom, from fcc Pt (space group Fm-3m) and grey As (space group R-3m).", "Magnetism: no moments survive from a start with parallel spins.", "Band gap (r²SCAN-L): 0.12 eV, indirect, from a point near k = (0.38, 0, 0.36) to R. The least direct gap is 0.82 eV, at R. Here k is in the reciprocal axes of the conventional cell."]}, "run_times": {"this_calculation": ["VASP, r²SCAN-L single point, 3 runs (12 atoms): from 2.7 min (3×3×3 k-mesh, spin-polarised, light settings) to 7.5 min (128 k-points) on 4 vCPUs, summing to 13 min.", "The learned potential PET-OMat, finite-difference Hessian to precondition DFT's relaxation (12 atoms): 8 s on 4 vCPUs (AMD EPYC).", "VASP, r²SCAN-L relaxation (12 atoms, 54 k-points, 3 steps): 1.8 min on 16 vCPUs (Intel Xeon).", "VASP, r²SCAN-L single point with band energies (12 atoms, 5×5×5 k-mesh, bands at 104 k-points): 3.6 min on 16 vCPUs (AMD EPYC).", "Together these used 2.3 vCPU-hours."]}}